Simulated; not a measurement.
{"formula": "BaSrPd2", "space_group": "Pmc2_1", "property": "relaxed structure and formation energy", "method": {"name": "r²SCAN", "program": "dft", "known_error": "On alloys and other crystals with few anions or none in our tests, it missed measured formation enthalpies by 0.05 eV per atom and volumes by 1.5% on average. Its competing phases and elements may have used any of our builds. Put on one zero, their energies agreed within 0.13 meV per atom in nine of ten, but about one magnetic run in fifty ended in another state."}, "notes": ["A learned potential took the relaxation's first steps, and DFT finished it. No distortion of lower symmetry was looked for, except any that an order of spins or orbitals brings, so the crystal may be unstable against one.", "The hull is built from a list of measured and predicted phases of these elements, in the same method. Most of those were relaxed by a learned potential and then loosely by DFT, which in a few left the potential's cell as it was.", "In our tests the cohesive energies of 22 transition metals missed by 0.4 eV per atom on average, and a compound carries its elements' errors in proportion.", "The states at the Fermi level are averaged over about 0.1 eV.", "A label such as Pd1 counts that element's sites, in the structure's order.", "The formation energy is relative to bcc Ba, fcc Sr (ferromagnetic in r²SCAN, unlike the real metal; the moments lower that metal by about 8 meV per Sr atom) and fcc Pd (ferromagnetic in r²SCAN, unlike the real metal; the moments lower that metal by about 10 meV per Pd atom)."], "values": {"formation_energy_eV_per_atom": -0.574, "energy_above_hull_meV_per_atom": 23, "cohesive_energy_eV_per_atom": 3.58, "band_gap_eV": 0.0, "states_at_fermi_level_per_eV_per_atom": 0.17, "unenhanced_sommerfeld_coefficient_mJ_per_K2_per_mol_of_atoms": 0.39, "density_g_per_cm3": 6.3, "volume_Å3_per_atom": 28.86, "magnetic_order": "none", "dimensions_of_bonding": 3, "is_polar": true, "nearest_neighbours_Å": {"Pd–Pd": 2.81, "Sr–Pd": 3.2, "Ba–Pd": 3.26}, "neighbours": {"Ba": "7 Pd at 3.26 to 3.32 Å and 6 Sr (2 at 3.99, 2 at 4.00 and 2 at 4.11 Å)", "Sr": "7 Pd at 3.20 to 3.44 Å and 6 Ba (2 at 3.99, 2 at 4.00 and 2 at 4.11 Å)", "Pd1": "2 Pd at 2.81 Å (109° apart), 4 Sr (2 at 3.24 and 2 at 3.25 Å) and 3 Ba (1 at 3.30, 1 at 3.31 and 1 at 3.32 Å)", "Pd2": "2 Pd at 2.81 Å (109° apart), 3 Sr (1 at 3.20, 1 at 3.23 and 1 at 3.44 Å) and 4 Ba (2 at 3.26 and 2 at 3.29 Å)"}, "lowest_mixture_of_other_formulas": [{"formula": "BaPd", "space_group": "P6_3/mmc", "share_of_atoms": 0.5, "formation_energy_eV_per_atom": -0.589, "structure_is_from": "the Materials Project"}, {"formula": "SrPd", "space_group": "Cmcm", "share_of_atoms": 0.5, "formation_energy_eV_per_atom": -0.606, "structure_is_from": "the Materials Project"}], "energy_above_that_mixture_meV_per_atom": 23}, "structure": {"cell": {"a": 4.591, "b": 6.168, "c": 8.155}, "sites": [["Ba", "2a", 0, 0.1177, 0], ["Sr", "2b", 0.5, 0.3839, 0.3664], ["Pd", "2a", 0, 0.3835, 0.6461], ["Pd", "2b", 0.5, 0.1367, 0.7158]], "relaxed_in": "r²SCAN", "before_relaxation": {"source": "a calculated one from the Alexandria database", "space_group": "Pmc2_1", "cell": {"a": 4.618, "b": 6.239, "c": 8.228}, "sites": [["Ba", "2a", 0, 0.1188, 0], ["Sr", "2b", 0.5, 0.3828, 0.3653], ["Pd", "2a", 0, 0.3857, 0.6452], ["Pd", "2b", 0.5, 0.1383, 0.7143]]}}, "notes_on_the_results": {"notes": ["Another structure of this formula, one from Alexandria in space group Amm2, lies 11 meV per atom below the crystal. That structure has a formation energy of −0.586 eV per atom and 28.9 Å³ per atom, and is listed with 4 atoms in its primitive cell. On its own mesh of k-points, that structure's gap is zero in r²SCAN.", "No lower state came from starting with parallel spins.", "It has no gap, as the valence and conduction bands overlap, by at least 0.29 eV."]}, "run_times": {"relaxation_and_ground_state": ["The learned potential PET-MAD, first guess at the structure, which DFT may not use (8 atoms): 13 s on 4 vCPUs (AMD EPYC).", "r²SCAN single point, 5 runs (8 atoms): from 16 s (144 k-points, light settings) to 40 s (378 k-points) on 4 vCPUs, summing to 2.5 min.", "r²SCAN relaxation (8 atoms, 168 k-points, 5 steps): 13 s on 16 vCPUs (AMD EPYC).", "r²SCAN single point with band energies, 2 runs (8 atoms, 200 k-points): 13 s (bands at 180 k-points) and 18 s (bands at 551 k-points) on 16 vCPUs (AMD EPYC).", "r²SCAN single point with band energies, 2 runs (8 atoms, 200 k-points): 29 s (bands at 29 k-points) and 30 s (bands at 15 k-points) on 4 vCPUs (Intel Xeon).", "Together these used 26 vCPU-minutes."]}}